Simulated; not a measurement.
{"formula": "Y3Au7Sn3", "space_group": "P6_3/m", "property": "electric field gradients and quadrupole couplings", "method": {"name": "r²SCAN", "program": "dft", "known_error": "These runs use's own PAW data, which differ from the ground state's."}, "notes": ["The gradients are for atoms at rest. Vzz is the tensor's principal value of largest size. A coupling is the size of eQVzz/h, for the isotope's tabulated quadrupole moment Q (Stone, IAEA, INDC(NDS)-0833, 2021). A site's number counts its element's sites in the structure's order.", "Spin–orbit coupling is left out, which can move the gradients at and beside Au and Sn. In our tests it moved some heavy elements' by next to nothing, and Bi's in Bi₂Se₃ by over half."], "caution": "Some of these results are doubtful; see the notes after them.", "values": {"sites": {"Y": {"Vzz_1e21_V_per_m2": -5.71, "asymmetry": 0.25}, "Au1": {"Vzz_1e21_V_per_m2": -13.3, "asymmetry": 0.0, "Vzz_axis": "along c (towards a neighbouring Sn)", "isotope": "197Au", "quadrupole_coupling_size_MHz": 175, "highest_NQR_line_MHz": 87.7}, "Au2": {"Vzz_1e21_V_per_m2": -4.84, "asymmetry": 0.61, "Vzz_axis": "at 57° to its shortest bond (to Sn)", "isotope": "197Au", "quadrupole_coupling_size_MHz": 64.1, "highest_NQR_line_MHz": 33.9}, "Sn1": {"Vzz_1e21_V_per_m2": -13.4, "asymmetry": 0.0}, "Sn2": {"Vzz_1e21_V_per_m2": -0.98, "asymmetry": 0.0}}}, "structure": {"cell": {"a": 8.191, "c": 9.514}, "sites": [["Y", "6h", 0.3215, 0.0207, 0.25], ["Au", "2c", "1/3", "2/3", 0.25], ["Au", "12i", 0.015, 0.6669, 0.0976], ["Sn", "2b", 0, 0, 0], ["Sn", "4f", "1/3", "2/3", 0.5409]], "relaxed_in": "r²SCAN", "starting_structure": "a measured one from the Crystallography Open Database"}, "ground_state": {"method": "r²SCAN", "program": "dft", "energy_above_hull_meV_per_atom": 11, "magnetic_order": "none"}, "notes_on_the_results": {"notes": ["By Löwdin's projections in the DFT code, Au1's d orbitals hold 9.63 electrons, and dxy + dx²−y² − (dxz + dyz)/2 − dz² is +0.03, with z along the axis of Vzz; Au2's d orbitals hold 9.66 electrons, and dxy + dx²−y² − (dxz + dyz)/2 − dz² is −0.01, with z along the axis of Vzz. These counts move charge from anions to cations, so they compare only between sites with like neighbours, and to about 0.03 electron. A positive imbalance makes Vzz more positive, but uneven p orbitals, which aren't counted, often outweigh it.", "The gradient at Au1 and Au2 is less sure than the known error says. Those of linear gold(I) were 11 to 38% too small, and those of square-planar gold(III) up to 1.9 mm/s off, most of all where the measured one is near zero.", "At Y, Sn1 and Sn2, a coarser mesh of k-points may change the gradient by up to a quarter, or by 0.04 × 10²¹ V/m² where it is small."]}, "run_times": {"this_property": ["r²SCAN single point with electric field gradients (26 atoms, 294 k-points): 4.3 min on 4 vCPUs (Intel Xeon).", "r²SCAN single point with electric field gradients on a coarser k-mesh as a check (26 atoms, 5×5×5 k-mesh): 2.5 min on 4 vCPUs (Intel Xeon).", "r²SCAN single point (26 atoms, 6×6×6 k-mesh): 23 s on 16 vCPUs (AMD EPYC).", "Together these used 33 vCPU-minutes."]}}